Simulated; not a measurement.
{"formula": "YTiGe3", "space_group": "P6_3/mmc", "property": "plasma frequency and Fermi velocity", "method": {"name": "r²SCAN", "program": "The DFT code and BoltzTraP2 26.3.1", "known_error": "In our tests on 28 metals, its plasma frequencies missed the measured ones by 13% in the median and were mostly too high, most of all in the magnets Fe and FeSn, at 1.7 and 2.6 times the measured."}, "notes": ["BoltzTraP2 interpolated the bands from 243 irreducible k-points. The sums over the Fermi surface are at 300 K, without spin–orbit coupling. The plasma frequency is Drude's, unscreened. All electrons are taken to have one mean free path λ, which isn't calculated. Correlations that make electrons heavier are left out."], "structure": {"cell": {"a": 6.188, "c": 5.813}, "sites": [["Y", "2c", "1/3", "2/3", 0.25], ["Ti", "2a", 0, 0, 0], ["Ge", "6h", 0.8017, 0.6034, 0.25]], "relaxed_in": "r²SCAN", "starting_structure": "a calculated one from the Alexandria database"}, "values": {"plasma_frequency_eV": 3.05, "rms_fermi_velocity_1e5_m_per_s": 5.2, "resistivity_times_mean_free_path_1e-16_ohm_m2": 30.2, "lowest_plasma_frequency_eV": 2.99, "highest_plasma_frequency_eV": 3.15, "resistivity_times_mean_free_path_along_best_axis_1e-16_ohm_m2": 27.0, "resistivity_times_mean_free_path_along_worst_axis_1e-16_ohm_m2": 32.1}, "ground_state": {"method": "r²SCAN", "program": "dft", "energy_above_hull_meV_per_atom": 34, "magnetic_order": "none"}, "notes_on_the_results": {"notes": ["The plasma frequency is 2.99 eV in the ab plane and 3.15 along c, with a root mean square of 3.05. On their own k-mesh, these sums have 0.25 states per eV and atom at the Fermi level.", "The resistivity times λ is 32.1 × 10⁻¹⁶ Ω m² in the ab plane and 27.0 along c, with a harmonic mean of 30.2."]}, "run_times": {"this_property": ["r²SCAN single point with band energies (10 atoms, 7×7×7 k-mesh, bands at 50 k-points): 19 s on 4 vCPUs (AMD EPYC).", "r²SCAN single point with band energies, 4 runs (10 atoms, 7×7×7 k-mesh): from 10 s (bands at 112 k-points) to 13 s (bands at 320 k-points) on 16 vCPUs (AMD EPYC), summing to 46 s.", "BoltzTraP2, band interpolation and Boltzmann transport, 3 runs (10 atoms, 4 bands): from 4 s (50 irreducible k-points) to 6 s (243 irreducible k-points) on 4 vCPUs (AMD EPYC), summing to 15 s.", "Together these used 15 vCPU-minutes."]}}